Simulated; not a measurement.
{"formula": "Hf2Co2Al", "space_group": "Immm", "property": "orbital make-up of the electronic states", "method": {"name": "r²SCAN, with Löwdin's projections of the states", "program": "our DFT code", "known_error": "In our tests on 61 crystals, our DFT code and VASP agreed within 0.05 eV on a centre and 1 point on a share nine times in ten, but another choice of orbitals often changes a share by 10 to 60% of itself, and typically moves a centre by 0.1 eV, or by 0.3 for an early metal's d and 0.7 for a metal's p."}, "notes": ["Our DFT code projects the states on free atoms' orbitals, made orthogonal by Löwdin's method, and our own script averages over energy, so counts and shares are approximate.", "A shell's centre is the mean energy of the middle 80% of its filled states, over all its element's atoms, and its marks are the means around their 10% and 90% points. Its count includes its share of the bonds, so a formally empty shell has one too.", "Energies are from the Fermi level, and states are counted down to −12 eV, or −17 for Hf 5d and Al 3p. A shell may have gaps between its marks, so its centre is a mean and needn't be a level. Weight in a distant band can pull a mark far out, and the centre too.", "Densities of states are of both spins, and are converged to about 5%, except beside narrow peaks and in dips. Those at the Fermi level are averaged over about 0.1 eV, so beside a steep edge they take in its tail.", "The rest of the states lies in shells that aren't named, such as most elements' outer s, or in no orbital, as between the atoms. Most metals' empty p shells aren't projected on, so their neighbours' counts and shares take in part of that weight.", "These states are calculated without spin–orbit coupling, which would split Hf 5d.", "The remaining notes are on the crystal's structure and ground state.", "r²SCAN puts the magnetic metals Cr, Fe and Co too low in energy beside many of their compounds, so one that has been made can seem unstable, most of all where that element is among its competing phases."], "caution": "The crystal's structure or ground state is in some doubt; see the notes after the results.", "structure": {"cell": {"a": 4, "b": 5.192, "c": 7.449}, "sites": [["Hf", "4i", 0, 0, 0.2971], ["Co", "4g", 0, 0.2697, 0], ["Al", "2b", 0, 0.5, 0.5]], "relaxed_in": "r²SCAN", "starting_structure": "a calculated one from the Alexandria database"}, "values": {"filled_shells": {"Hf 5d": {"electrons_per_atom": 3.1, "centre_eV": -2.47, "lower_mark_eV": -5.0, "upper_mark_eV": -0.5}, "Co 3d": {"electrons_per_atom": 7.9, "centre_eV": -1.92, "lower_mark_eV": -3.3, "upper_mark_eV": -0.7}, "Al 3p": {"electrons_per_atom": 2.4, "centre_eV": -3.31, "lower_mark_eV": -5.7, "upper_mark_eV": -0.8}}, "states_at_the_fermi_level_per_eV_per_atom": 0.53, "mean_states_per_eV_per_atom_in_ranges_from_the_fermi_level": {"−1.5 to 0 eV": 1.04, "−0.3 to 0 eV": 0.64, "0 to 0.3 eV": 0.76, "0 to 1.5 eV": 0.84}, "shares_at_the_fermi_level_percent": {"Hf 5d": 43, "Co 3d": 39, "Al 3p": 11, "the rest": 8}, "states_at_the_fermi_level_per_eV_per_atom_of_its_element": {"Hf 5d": 0.57, "Co 3d": 0.51, "Al 3p": 0.28}}, "ground_state": {"method": "r²SCAN", "program": "our DFT code", "energy_above_hull_meV_per_atom": 83, "magnetic_order": "antiferromagnetic", "kind_of_order_is_decided_in_this_method": false}, "notes_on_the_results": {"notes": ["Within 1.5 eV of the Fermi level the density of states, per eV and atom and averaged over about 0.1 eV, is highest (1.89) at the lower end of that range. Within 1.5 eV of the Fermi level it is lowest (0.53) at the Fermi level.", "The remaining notes are on the crystal's structure and ground state.", "The magnetic order is undecided, since the lowest states are too close to rank with confidence. DFT often gives a metal weak moments that the real one lacks, so this one's may not be real."]}, "run_times": {"this_property": ["Our DFT code, r²SCAN single point with density of states (5 atoms, 11×11×11 k-mesh, 21×21×21 k-mesh for the density of states, spin-polarised): 2.4 min on 16 vCPUs (AMD EPYC)."]}}